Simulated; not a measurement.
{"material": "amorphous SiO₂/largely crystalline HfO₂ with an oxide layer of 50% Nb and 50% Sc", "family": "dipole layers between amorphous silica and largely crystalline hafnia", "design": {"dopant": "Sc", "codopant": "Nb", "share": 50}, "added_cations_1e14_per_cm2": {"Nb": 3.63, "Sc": 3.63}, "method": "Learned potentials made this structure. NEP89 quenched the two films, and PET-MAD relaxed them, and then, with every mass set to 25 u, melted the middle of the stack at 5000 K, held it at 3200 K for 4.5 ps, cooled it to 1400 K in 9 ps and then to 100 K, and relaxed it. r²SCAN at 500 eV (PAW, Γ point, dipole correction) then relaxed it for up to 12 steps, towards 0.12 eV/Å. Atoms tagged 0 stayed where the potentials put them, and those tagged 2 moved as one body. The undoped stacks' and crystalline oxides' values were calculated beforehand in the DFT code, with the same PAW files. A threshold shift is the vacuum step of a blank, which is the same stack with a layer of HfO₂, less this stack's.", "check_against_measurements": "This method missed its check: for six elements, differences between mean shifts were 0.32 V off, where 0.25 was allowed and predicting no change gives 0.44. That supports a large change's direction, and not its size. The other quantities are unchecked. No measured shift was compared for Nb. Measured with Sc alone, in other stacks: −0.05 V for a whole film of its oxide, with fixed charge taken out (Adachi et al., ECS Transactions 11(4), 157, 2007).", "limits": "There is no silicon channel, gate metal or fixed charge, and the layer was put at the interface by hand. The potentials have no explicit long-range electrostatics. PET-MAD's energies favour large dipoles more than r²SCAN's do, so it probably exaggerates differences between layers. The slab's free faces can set its gap. The melt's height is fixed by an assumed volume for each oxide, which the added thickness mostly repeats.", "note": "This is one small glass. Its step scatters from glass to glass by 0.6 to 1.2 V, depending on the layer, so only the mean of many is a prediction. A state's shares are as the DFT code divides it among the atoms, and another division would give other shares.", "zero_of_the_shifts": "The blank only adds HfO₂ to HfO₂, which should shift nothing, yet its vacuum step lies 0.26 ± 0.05 V from that of the stack with no layer, for an unknown cause. So the zero of these shifts is unsure by about that much, and those from the blank were mostly more negative than the measured ones. This layer's mean shift is negative from the blank and positive from the stack with no layer, so the calculation doesn't show which way it moves a threshold.", "threshold_shift_of_all_cells_V": {"mean": -0.1, "standard_error": 0.065, "cells": 128, "mean_from_the_stack_with_no_layer": 0.164}, "r2SCAN": {"vacuum_step_hafnia_less_silica_eV": -2.149, "slab_gap_eV": 3.413, "highest_filled_state_shares": {"Si": 0.01, "O": 0.94, "Hf": 0.03, "Sc": 0.02, "Nb": 0.0}, "lowest_empty_state_shares": {"Si": 0.02, "O": 0.34, "Hf": 0.03, "Sc": 0.05, "Nb": 0.57}, "threshold_shift_V": 0.455, "largest_force_left_eV_per_angstrom": 0.198, "dopants": {"Nb": {"effective_coordination_number": 4.25, "oxygen_bond_angstrom": 1.894, "share_of_its_oxygens_on_Si": 0.39, "share_of_its_oxygens_on_Hf": 0.44}, "Sc": {"effective_coordination_number": 5.12, "oxygen_bond_angstrom": 2.079, "share_of_its_oxygens_on_Si": 0.33, "share_of_its_oxygens_on_Hf": 0.71}}, "Si_O_Si_bridges": 39, "oxygens_on_one_Si": 18, "O_O_bonds": 0}, "structure_from_the_learned_potentials": {"cell_angstrom": [10.5, 10.5, 29.0], "elements": "Si O O O O O Si O O O O O Si Si O Si O O O Si O O O Si O Si Si Si O O Si Si O Si Si Si O O O Si Si O Si O O Si O O O O O Si O Si O O O O Si O Si O Si O O O O O O O O O O O O O O O Hf Hf O O O O O Hf Hf Hf Hf O O O O O O O Hf O Hf Hf O Hf O Hf Hf O O O O O Hf O O O O O O Hf O O O Hf O O Hf Hf O Hf O O Hf O Hf Hf O Hf O O O O O O Hf Hf O Sc O O Nb O O O O Nb O O O Sc O O O Nb Sc O O Sc O Nb", "tags": "110111110011111110000100100001110110001000001000001010101010001011100111111222121221212111212211212222212221112112122112121111122212212211122211111111111111111111111111", "positions_angstrom": [[2.005, 10.181, 12.512], [1.228, 5.794, 12.806], [5.498, 1.942, 7.671], [5.389, 8.275, 11.903], [1.877, 8.636, 11.922], [3.75, 7.406, 10.02], [2.509, 6.658, 9.327], [5.752, 1.3, 11.638], [8.62, 5.064, 6.572], [3.021, 6.167, 7.878], [5.485, 3.983, 15.46], [10.004, 2.521, 12.626], [4.939, 8.438, 10.361], [8.536, 9.326, 14.02], [4.225, 4.462, 11.936], [6.529, 4.528, 16.694], [2.599, 3.952, 14.182], [2.45, 4.68, 5.669], [6.457, 4.384, 7.9], [3.416, 8.642, 6.133], [3.221, 0.674, 7.311], [8.152, 5.803, 9.267], [1.993, 8.897, 6.929], [6.089, 3.212, 6.849], [9.826, 8.455, 13.391], [8.752, 9.887, 7.194], [2.376, 6.126, 6.363], [6.188, 8.374, 7.684], [5.011, 3.895, 5.846], [3.824, 1.786, 9.803], [0.429, 1.915, 11.498], [4.416, 0.802, 10.98], [9.232, 0.253, 5.894], [8.44, 5.982, 10.875], [9.1, 3.794, 13.072], [0.744, 7.982, 7.455], [3.233, 3.182, 7.664], [9.786, 8.64, 7.366], [1.181, 7.574, 8.992], [7.53, 5.58, 7.688], [8.826, 3.444, 6.473], [0.48, 1.343, 7.512], [0.002, 1.269, 5.952], [3.533, 9.895, 5.102], [2.087, 5.461, 10.331], [3.462, 3.5, 6.065], [7.404, 2.807, 6.001], [4.726, 8.61, 7.066], [8.807, 0.345, 8.513], [3.287, 2.171, 5.158], [3.504, 1.866, 16.201], [3.953, 1.818, 8.213], [1.86, 10.088, 14.121], [2.821, 0.724, 5.705], [9.999, 4.418, 14.346], [9.991, 2.781, 5.545], [10.29, 1.956, 10.037], [9.069, 2.975, 8.015], [6.335, 7.382, 12.881], [6.768, 6.92, 7.266], [9.789, 1.638, 8.572], [0.836, 6.633, 6.525], [2.047, 8.906, 15.222], [7.237, 9.408, 7.02], [4.41, 9.923, 10.124], [3.327, 0.487, 12.163], [0.718, 0.379, 11.866], [3.229, 7.18, 5.452], [1.272, 0.677, 5.191], [9.041, 4.712, 11.701], [8.296, 0.167, 13.233], [6.165, 8.308, 9.3], [3.585, 7.204, 18.189], [8.87, 5.452, 20.281], [3.615, 8.937, 20.197], [9.981, 5.367, 23.849], [1.924, 5.372, 23.888], [7.492, 3.624, 22.08], [9.663, 3.553, 16.293], [0.776, 0.117, 23.468], [1.332, 3.272, 19.003], [10.018, 3.616, 21.891], [1.925, 8.866, 23.888], [6.286, 3.424, 17.881], [4.725, 5.378, 23.83], [9.992, 10.422, 19.9], [3.356, 8.871, 22.353], [10.082, 3.825, 19.849], [4.77, 7.064, 15.88], [1.028, 7.191, 18.144], [4.727, 1.878, 23.831], [6.138, 8.571, 19.382], [10.018, 7.118, 21.892], [4.767, 7.123, 21.871], [3.579, 1.849, 19.967], [8.583, 7.537, 18.105], [8.609, 5.374, 22.376], [6.218, 0.302, 17.987], [8.608, 1.874, 22.375], [0.776, 7.119, 23.47], [7.494, 7.126, 22.08], [6.017, 0.126, 23.463], [4.726, 8.876, 23.827], [4.896, 0.252, 19.672], [0.777, 3.618, 23.47], [2.238, 0.118, 22.07], [4.766, 3.622, 21.875], [0.817, 4.785, 16.747], [9.043, 3.5, 18.23], [6.001, 5.345, 19.848], [6.018, 3.625, 23.463], [7.989, 4.643, 16.126], [6.125, 8.596, 16.562], [7.166, 5.376, 23.893], [0.791, 5.508, 19.886], [2.24, 3.622, 22.073], [9.981, 8.875, 23.847], [2.312, 1.86, 17.984], [8.699, 1.759, 16.396], [1.927, 1.868, 23.888], [3.478, 5.307, 20.105], [6.018, 7.126, 23.46], [9.082, 1.813, 20.187], [1.302, 9.421, 16.567], [4.878, 6.933, 19.775], [9.994, 7.122, 19.675], [8.788, 10.38, 18.192], [3.357, 1.871, 22.356], [7.168, 1.878, 23.898], [7.49, 0.128, 22.081], [10.108, 0.331, 16.64], [7.165, 8.877, 23.894], [3.356, 5.373, 22.355], [2.201, 8.837, 18.562], [2.237, 7.121, 22.068], [8.608, 8.877, 22.374], [8.777, 8.857, 20.292], [0.811, 8.818, 20.02], [5.386, 6.718, 14.039], [4.765, 0.124, 21.874], [9.985, 1.868, 23.844], [10.016, 0.115, 21.889], [2.099, 5.403, 18.364], [5.016, 3.649, 19.629], [1.823, 2.755, 11.488], [6.814, 1.472, 13.315], [3.535, 3.8, 17.81], [8.985, 9.534, 15.568], [0.473, 7.479, 12.377], [3.538, 0.016, 18.097], [6.149, 1.937, 19.939], [3.214, 5.671, 15.998], [9.708, 7.066, 11.051], [7.351, 8.881, 17.979], [3.637, 8.804, 15.639], [1.502, 7.518, 14.598], [7.684, 3.259, 13.527], [7.639, 1.918, 18.412], [7.331, 8.268, 13.792], [0.911, 0.404, 18.54], [0.788, 2.0, 16.508], [3.703, 3.675, 15.716], [1.34, 5.504, 14.916], [5.768, 0.794, 14.83], [5.88, 5.95, 17.102], [4.948, 0.017, 16.272], [7.188, 6.486, 11.8], [2.521, 4.444, 11.925]]}, "structure_after_r2SCAN": {"cell_angstrom": [10.5, 10.5, 29.0], "elements": "Si O O O O O Si O O O O O Si Si O Si O O O Si O O O Si O Si Si Si O O Si Si O Si Si Si O O O Si Si O Si O O Si O O O O O Si O Si O O O O Si O Si O Si O O O O O O O O O O O O O O O Hf Hf O O O O O Hf Hf Hf Hf O O O O O O O Hf O Hf Hf O Hf O Hf Hf O O O O O Hf O O O O O O Hf O O O Hf O O Hf Hf O Hf O O Hf O Hf Hf O Hf O O O O O O Hf Hf O Sc O O Nb O O O O Nb O O O Sc O O O Nb Sc O O Sc O Nb", "tags": "110111110011111110000100100001110110001000001000001010101010001011100111111222121221212111212211212222212221112112122112121111122212212211122211111111111111111111111111", "positions_angstrom": [[1.898, 10.154, 12.37], [1.191, 5.828, 12.761], [5.498, 1.942, 7.671], [5.35, 8.261, 11.851], [1.8, 8.598, 11.809], [3.706, 7.7, 9.878], [2.544, 6.76, 9.302], [5.507, 1.692, 11.796], [8.62, 5.064, 6.572], [3.021, 6.167, 7.878], [5.025, 4.006, 15.334], [9.995, 2.47, 12.628], [4.987, 8.565, 10.317], [8.326, 9.331, 13.646], [4.129, 4.565, 12.224], [5.973, 4.605, 16.611], [2.137, 3.802, 14.118], [2.45, 4.68, 5.669], [6.457, 4.384, 7.9], [3.416, 8.642, 6.133], [3.221, 0.674, 7.311], [8.134, 5.784, 9.225], [1.993, 8.897, 6.929], [6.089, 3.212, 6.849], [9.651, 8.806, 12.797], [8.752, 9.887, 7.194], [2.376, 6.126, 6.363], [6.188, 8.374, 7.684], [5.011, 3.895, 5.846], [3.736, 1.819, 9.795], [0.427, 1.96, 11.434], [4.373, 0.938, 11.019], [9.232, 0.253, 5.894], [8.3, 5.815, 10.831], [8.977, 3.686, 12.961], [0.744, 7.982, 7.455], [3.233, 3.182, 7.664], [9.786, 8.64, 7.366], [1.149, 7.581, 8.997], [7.53, 5.58, 7.688], [8.826, 3.444, 6.473], [0.48, 1.343, 7.512], [0.002, 1.269, 5.952], [3.533, 9.895, 5.102], [2.238, 5.581, 10.358], [3.462, 3.5, 6.065], [7.404, 2.807, 6.001], [4.726, 8.61, 7.066], [8.807, 0.345, 8.513], [3.287, 2.171, 5.158], [2.992, 1.834, 16.149], [3.953, 1.818, 8.213], [1.559, 10.127, 13.959], [2.821, 0.724, 5.705], [9.696, 4.59, 14.134], [9.991, 2.781, 5.545], [10.225, 2.082, 10.019], [9.069, 2.975, 8.015], [6.231, 7.267, 12.776], [6.768, 6.92, 7.266], [9.789, 1.638, 8.572], [0.836, 6.633, 6.525], [1.52, 8.938, 15.057], [7.237, 9.408, 7.02], [4.741, 10.125, 10.153], [3.283, 0.375, 12.111], [0.712, 0.396, 11.608], [3.229, 7.18, 5.452], [1.272, 0.677, 5.191], [8.69, 4.401, 11.539], [7.722, 0.114, 12.97], [6.21, 8.306, 9.295], [2.759, 7.138, 18.034], [8.067, 5.376, 20.02], [2.785, 8.886, 20.006], [9.115, 5.324, 23.615], [1.058, 5.33, 23.654], [6.626, 3.582, 21.846], [8.98, 3.528, 15.941], [-0.09, 0.075, 23.235], [0.627, 3.267, 18.827], [9.152, 3.574, 21.658], [1.059, 8.824, 23.655], [5.672, 3.481, 17.763], [3.86, 5.336, 23.596], [9.22, 10.387, 19.664], [2.49, 8.829, 22.12], [9.32, 3.769, 19.613], [4.331, 7.042, 15.618], [0.221, 7.152, 17.954], [3.861, 1.836, 23.598], [5.296, 8.577, 19.254], [9.152, 7.076, 21.658], [3.901, 7.081, 21.638], [2.787, 1.805, 19.765], [7.808, 7.452, 17.902], [7.743, 5.332, 22.142], [5.54, 0.272, 17.868], [7.742, 1.832, 22.142], [-0.09, 7.077, 23.237], [6.628, 7.084, 21.847], [5.151, 0.084, 23.23], [3.86, 8.833, 23.594], [4.145, 0.195, 19.489], [-0.088, 3.576, 23.237], [1.372, 0.076, 21.837], [3.9, 3.579, 21.642], [0.223, 4.75, 16.55], [8.44, 3.344, 17.933], [5.209, 5.324, 19.719], [5.152, 3.583, 23.23], [7.443, 4.792, 16.068], [5.544, 8.608, 16.419], [6.3, 5.334, 23.659], [-0.009, 5.473, 19.713], [1.374, 3.579, 21.84], [9.115, 8.832, 23.614], [1.635, 1.848, 17.822], [8.05, 1.696, 16.101], [1.062, 1.825, 23.654], [2.685, 5.268, 19.932], [5.152, 7.084, 23.227], [8.246, 1.769, 19.957], [0.799, 9.441, 16.406], [4.08, 6.9, 19.574], [9.198, 7.06, 19.452], [8.105, 10.298, 17.913], [2.491, 1.829, 22.123], [6.302, 1.835, 23.664], [6.624, 0.085, 21.848], [9.504, 0.373, 16.439], [6.3, 8.835, 23.66], [2.49, 5.331, 22.122], [1.439, 8.777, 18.383], [1.372, 7.079, 21.835], [7.742, 8.835, 22.141], [7.906, 8.857, 20.024], [-0.024, 8.78, 19.805], [5.213, 6.692, 13.919], [3.899, 0.082, 21.641], [9.12, 1.826, 23.611], [9.15, 0.072, 21.655], [1.321, 5.363, 18.223], [4.253, 3.632, 19.458], [1.809, 2.799, 11.446], [6.492, 1.53, 13.49], [2.866, 3.828, 17.647], [8.884, 9.567, 15.136], [0.356, 7.515, 12.312], [2.846, -0.059, 17.926], [5.356, 1.914, 19.744], [2.78, 5.685, 15.708], [9.628, 6.758, 11.11], [6.65, 8.848, 17.938], [3.099, 8.69, 15.432], [0.836, 7.601, 14.406], [7.766, 3.101, 13.827], [6.906, 1.896, 18.229], [7.345, 8.039, 13.647], [0.195, 0.422, 18.375], [0.188, 2.001, 16.284], [3.233, 3.635, 15.612], [0.906, 5.506, 14.816], [5.278, 0.813, 14.828], [5.261, 5.998, 17.029], [4.305, -0.006, 16.15], [7.013, 6.314, 11.699], [2.451, 4.506, 11.943]]}, "run_times": ["melt and quench of 2 cells with the learned potential PET-MAD, 64 runs (168 atoms): 2,104 to 5,550 s each on 4 vCPUs (AMD EPYC, Intel Xeon).", "r²SCAN relaxation, 128 runs (168 atoms): 101 to 1,248 s each on 16 vCPUs (AMD EPYC, Intel Xeon).", "HSE06 single point, 4 runs (168 atoms): 422 to 907 s each on 16 vCPUs (AMD EPYC, Intel Xeon)."]}